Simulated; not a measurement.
{"film": "TiSi2", "face": "C54-TiSi₂(131)", "precursor": "Ti(CH3)Cl3", "co_reactants": ["SiH2I2"], "about": "A calculated cycle of thermal atomic layer deposition (ALD), in growth on one face of the film itself, so it says nothing of nucleation on another material. Its values are calculated, and use a measurement only where they say so. The precursor and the process may never have been tried, and volatility wasn't calculated. * marks an adsorbed species, (g) a gas and (s) a solid. Formulas show which atoms are joined, and no multiple bonds.", "caveat": "In rev-vdW-DF2's tests of this slab with Cl, CO and an adatom, a finer k-mesh than the energies' moved an energy of adsorption by up to 0.01 eV (0.8%), a wider cell (where the site was the same) by 0.008 eV (0.5%), and more held layers by 0.01 eV (0.7%), where the percentages are of those energies' mean size. By rev-vdW-DF2's static energies this ending would take up more Si even at the film's Si-poor limit, so a lone fragment here binds to a face that would probably be partly covered. The film is taken to be this form of the crystal, though it may grow in another, or be amorphous.", "series": ["Thermal ALD on C54-TiSi₂(131) with SiH2I2, in which the metal's precursor changes", "Thermal ALD on C54-TiSi₂(131) from Ti(CH3)Cl3, in which the co-reactant changes", "Thermal ALD from Ti(CH3)Cl3 and SiH2I2, in which the film or its face changes"], "conditions": "Ti(CH3)Cl3 at 10 Pa for 2 s, then SiH2I2 at 100 Pa for 10 s, each followed by 5 s in vacuum.", "method": {"slab": "The slab was cut from the crystal at rev-vdW-DF2's lattice (a = 4.805, b = 8.267, c = 8.541 Å), and is 7.5 Å thick, with its lowest 50% of atoms held and Si and Ti outermost. In rev-vdW-DF2 its surface energy is 10% above that of the lowest face that was tried, (111), at chemical potentials midway between those of the film's equilibria with its two neighbouring solids.", "dft": "Plane-wave PAW DFT in our DFT code. Each adsorbed fragment and each step was calculated alone on a slab about 11 to 14 Å wide. Learned potentials proposed poses and paths, and rev-vdW-DF2 gave the structures and the adsorbates' harmonic vibrations. r²SCAN+rVV10, optB88-vdW and RPBE are single points on those. optB88-vdW is close kin to rev-vdW-DF2, so their agreement shows little. RPBE has no dispersion, and can leave a molecule unbound on those structures, which acts as a false barrier to its landing, so its kinetics means little for bulky precursors.", "network": "The steps were listed by rule: the loss of each ligand, the scissions of small fragments, chosen transfers of H and of ligands, and the ways to volatile products. A step outside that list may be faster. A metal complex or silane that any of our cycles doses is taken only in the pose in which it lands, even where a step makes it on the face. Some have a form that is lower by 0.2 to about 2 eV, so such a step can be far too slow. No step here joins C* to C2*, which can matter. ", "rates": "Harmonic transition-state theory, on the adsorbates' own modes less a saddle's lowest, with those under 50 cm⁻¹ raised to that, and ideal gases with their full entropy. There's no tunnelling, and equivalent paths count once. Diffusion and a molecule's landing in its adsorbed state are assumed to have no barrier. An atom joins or leaves a solid, with no barrier, as a bare adatom. On a flat face a lone one usually lies well above the solid, so the last ligand may leave more easily at a real step or island. A metal atom can also do so with one of the face's O, as at a kink, and in a further run with one halogen. Either can give etching, which may or may not be real. Where DFT's layers of a compound film's own elements, or of Al or Zn, gather into islands, atoms also pass straight between those and the solids, which can speed etching as well as growth, though a step's values are a lone adatom's. Other atoms first have to leave theirs.", "simulation": "Our own mean-field rate equations, with 15 sites a nm² and nothing fitted to measurements, ran from the clean face for up to 100 cycles. Residues can go on building up for thousands, so even a growth that isn't marked as still changing may later fall, or stop. By-products never return, one with a metal, Si or B but no C or H leaves no faster than its vapour pressure in that functional allows (where it isn't also a reactant, and the calculated solids and 100 Pa of O2 can make it up; RPBE's is often many powers of ten above the others', and can give false etching), and the face keeps its structure. In a cycle, residues stay on top and block the face, and a solid that their chemical potentials favour is only noted. The precursor was also run by itself, on the steps that all its cycles on this face share, and once more with its metal's carbides, nitrides, oxides and phosphides free to grow and one atomic layer of the film within reach. Any carbon of its own can also become graphite, with no barrier, in a third such run, and in no other. In those three its own O, and its N except on a nitride, are crowded as its other fragments are. No other solid has a surface of its own, so the model can miss the growth of an oxide that ends a real window. The cycles ended sooner only where they repeated exactly, or were very slow to integrate. Any others are marked as still changing if their deposit varied by over 5% plus 0.005 atoms a nm² in the last 30, unless they swing. A swing's mean can depend on the time steps. The metal and each calculated compound of the film's two elements can grow, with no barrier to nucleation or to mixing, though a bare metal atom reaches a compound only through its pure solid, and one atomic layer of the earlier film can react in each cycle, or in the whole of a reactant's run by itself. Many windows rest on that depth. Si or B that nothing takes up stays adsorbed, so its dose limits itself by assumption. Bare foreign adatoms that are under 1e-20 a site name no solid, unless the face also holds islands of them, or bare carbon chains. A gas whose solids weren't calculated is assumed to have another halide's vapour pressure: TiI3 takes TiBr3's and TiI4 takes TiBr4's. In rev-vdW-DF2 at 300 °C, 37 pairs of one metal's like chlorides, bromides and iodides, of which at least one was under 100 Pa, differed by a mean 0.8 powers of ten (6% of the free energy of vaporisation), and Mo's and Rh's fluorides by up to 4.", "crowding": "A fragment's binding weakens as in DFT's layers of it, or of one with the same two or more atoms other than H, and steeply beyond the densest, which a small cell can make too sharp for a large ligand. Any other, and NH3, is raised by the layer's spreading pressure times its van der Waals footprint, and if it's volatile by at most its binding. Any attraction in DFT's layers is left out, unless single atoms gather into islands. A gas with a calculated vapour pressure counts as volatile above 1e-4 Pa, a sharp switch that can itself start or stop the growth. Only this cycle's own layers lend their curves, so another cycle on this face may crowd the same fragment differently. A molecule that may lie on top of the layer takes almost no room, so one that evaporates slowly can pile up past a layer. A metal complex's saddle is raised as its reactants are, and any other by the mean of its two sides. There are no hydrogen bonds between unlike species, so NH3 and H2O are hindered too much. In 5678 of our rev-vdW-DF2 calculations of a fragment or a saddle in a layer of another, made after this rule was chosen, the mean rise was 0.52 eV, and 0.80 eV by this rule, whose mean error was 0.50 eV (77% of the rises' mean size). 40% of those layers were of O, CO, Cl or F, and 75% on pure metals. A full layer can jam, since a step's products need their whole size in it, which can give a false lack of growth. Growth can be very sensitive to those sizes: making one residue 7% smaller cut one cycle's a hundredfold, and giving fragments that differ only in H their own sizes, in place of one, moved some onsets by over 200 K, in several functionals alike. The model also assumes that H crowds only H, that bare metal atoms crowd only each other, that a co-reactant's own O, N, halogen, Si, B, Al or Zn species crowd only each other (but for O beside a halide or oxide precursor), and that all the rest crowd each other. In DFT's layers those groups do crowd each other. The assumption stands in for a real layer's defects and for reactions on top of it, so the groups' amounts can add up to more than a real face holds. One further run has a single group."}, "checks_against_measurements": ["This model missed our pass mark against published processes (70% of each outcome right, and temperatures within 50 K, better than guessing their median and 75% in order). So did an earlier version, whose cases guided its changes. It ran at its own doses, on flat faces, and is fitted to no case, but wasn't built blind to any. Growth counted, self-limited or not, at any temperature that the paper tried, unless one foreign solid stayed favoured. The figures are rev-vdW-DF2's. Its new cases are too few for a pass. Of 6 processes that grew the metal, it grew it in 3, but all of those are just old cases with one more dose. In 6 that grew an oxide or a nitride, it grew no metal, but nothing else either. For 7 precursors, its temperatures of decomposition were a mean 219 K from the published ones (42% of the absolute temperature; +162 K with its sign), or 120 K (23%; +40 K) if their carbon can become graphite, against 85 K for guessing their median. Many of the published ones are only upper bounds, and one is disputed. On the old cases, which are no test of the changes, it grew the metal in 19 of the 24 that did (RPBE in 4, and rev-vdW-DF2 in 2 if every adsorbate crowds every other), and wrongly in 3 of the 11 that didn't. It was off by 78 K (16%; +58 K) in 18 lowest reported temperatures of growth, against 47 K for guessing, and by 267 K (50%; +255 K) in 8 of decomposition, or 126 K (24%; +37 K) with graphite, against 86 K. Temperatures outside 50 to 650 °C count as those ends, and without graphite 9 of the 15 precursors didn't decompose below 650 °C. Most of the processes that grew the metal burn the ligands of Ru, Rh or Ir, and none confirms the model's growth from a chloride, or of a silicide or an aluminide.", "The model also missed our pass mark on published processes for Co, Cu, Ni, Pt, W and four nitrides, with no silicide or aluminide among them. They were listed beforehand, but the model was then changed after runs on closely related cycles, and a few weren't calculated. In rev-vdW-DF2 it grew the metal in 13 of 15 that did (7 if every adsorbate crowds every other, and 4 in RPBE), though two of those were only a Cu precursor's own decomposition. The count stayed at 13 until more of nitrogen's steps were added, which made it 14, but that came after these results had been seen, so the gain is no test. It grew the metal in just 2 of 12 more that had been set aside as poorer tests. It grew a conducting nitride in 2 of 10 that did, and only from 450 °C. Of 28 that gave an oxide, another nitride or nothing, it wrongly grew the conductor in 11 (4 with that crowding), and nothing in 14. With O₂ or O₃ as the only co-reactant, all 12 processes of Co, Cu, Ni and W really gave oxides, but it gave the metal in 7. It was off by a mean 122 K (23% of the absolute temperature; +89 K with its sign) in 11 lowest reported temperatures of growth, most of all on the nitrides, against 79 K for guessing their median. In 11 temperatures of decomposition, many only bounds and none on Cu or Ni, it was off by 264 K (51%; +264 K), or 135 K (26%; +84 K) with graphite, against 66 K. Those figures count as 650 °C the 2 that didn't grow below that, and the 7 that didn't decompose (1 with graphite).", "Against the tabulated enthalpies of 26 whole reactions of 12 precursors (halides, carbonyls and RuO₄), for each molecule of precursor, the mean absolute error was 1.57 eV (47% of the mean size) in rev-vdW-DF2, 1.59 (47%) in r²SCAN+rVV10, 1.94 (57%) in optB88-vdW and 1.76 (52%) in RPBE. Every one was too far uphill in every method, so the methods' spread doesn't show this error. VASP repeated three of them in all but RPBE, and was a further 0.05 to 0.36 eV uphill (2% to 13% of the error). In rev-vdW-DF2, 93 differences between them of over 0.3 eV (5.1 on average) were 15% off, and 95% had the right sign. So rev-vdW-DF2 missed our pass mark (0.5 eV and 15%). For 3 that burn two precursors' ligands, the mean absolute error was 5.53 eV (8.9% of the mean size) in rev-vdW-DF2, 4.46 (7.1%) in r²SCAN+rVV10, 5.67 (9.1%) in optB88-vdW and 4.88 (7.8%) in RPBE. So rev-vdW-DF2 missed our pass mark (the same).", "Against 15 barriers of small molecules on Ru, Rh, Ir and NiAl, derived from measurements (three are those of functionals that match molecular beams, one of them RPBE), the mean absolute error was 0.41 eV (46% of the mean size) in rev-vdW-DF2, 0.50 (55%) in r²SCAN+rVV10, 0.35 (39%) in optB88-vdW and 0.16 (18%) in RPBE. On average rev-vdW-DF2 put the 7 from the gas 0.56 eV (77%) too low, the 5 splittings on the surface 0.29 eV (31%) too low and the 3 recombinations 0.28 eV (22%) too high. In rev-vdW-DF2, 29 differences between them of over 0.2 eV (0.87 on average) were 58% off, and 86% had the right sign. So rev-vdW-DF2 missed our pass mark (0.2 eV and 25%, with differences under 50% off and 85% right in sign). RPBE met it. Trends between faces are barely tested. No measured case had a halogen, a precursor or a large ligand, or was on Mo or a silicide.", "Against 9 binding energies of H, O and small molecules on Ru, Rh and Ir, derived from measurements, the mean absolute error was 0.33 eV (29% of the mean size) in rev-vdW-DF2, 0.49 (43%) in r²SCAN+rVV10, 0.33 (29%) in optB88-vdW and 0.29 (25%) in RPBE. In rev-vdW-DF2, all of them were too strong. RPBE's error is mostly that of NH₃ and two alkanes, which it binds too weakly or not at all. In rev-vdW-DF2, 7 differences between them of over 0.2 eV (0.61 on average) were 25% off, and 100% had the right sign. So rev-vdW-DF2 missed our pass mark (0.2 eV and 25%, with differences under 50% off and 85% right in sign). Trends between faces are barely tested. No measured case had a halogen, a precursor or a large ligand, or was on Mo or a compound."], "this_network": {"fragments": 78, "steps": {"with a saddle": 100, "with no saddle on their lowest proposed path": 11, "with an estimated top": 5, "dropped, since a fragment of theirs falls apart by itself": 4, "left out for want of a value": 2}, "layers": 13, "left_out": ["SiCl* + H* → HCl* + Si*", "SiI* + H* → HI* + Si*"]}, "how_steps_are_given": "Each functional's list is the reaction energy and the barrier (electronic, in eV), and log10 of the rate constant per second at 200, 300 and 400 °C. All are for the bare face, and count from reactants that lie apart, so crowding changes them. A rate is the constant times each reactant's coverage, and a landing's is for one site at its dose's pressure. The bonds and the prefactor are rev-vdW-DF2's, and the prefactor goes with the electronic barrier at 300 °C. The lists of fastest steps rank only scissions, chosen transfers and desorption, and not additions or most other reverse steps, which may be faster.", "cycle": {"simulation": "rev-vdW-DF2's at 400 °C", "outcome": "no growth of TiSi2, with solid SiC favoured", "route": "A closed route for one unit of film, which doesn't run at any useful rate. It's pieced together from the commonest steps in any of that simulation's cycles, with a preference for taking up a co-reactant and for ordinary by-products.", "net": {"reaction": "Ti(CH3)Cl3(g) + 4 SiH2I2(g) → TiSi2(s) + 2 SiI4(g) + 1/8 C2H4(g) + 9/4 H2(g) + 3/4 CH4(g) + 3 HCl(g)", "electronic energy, and free energy at 200, 300 and 400 °C with each gas at 1 bar, in eV": {"rev-vdW-DF2": [1.16, -0.11, -0.37, -0.62], "r²SCAN+rVV10": [1.55, 0.29, 0.03, -0.22], "optB88-vdW": [1.76, 0.49, 0.24, -0.02], "RPBE": [1.82, 0.55, 0.3, 0.04]}, "agreement": "The functionals disagree on the sign at 300 °C, where they differ by up to 0.67 eV, or 285% of its mean size.", "by_other_methods": {"about": "Enthalpy at 298 K, partly from measurement. The gases and the solid's free atoms are in each method, in Gaussians, with rev-vdW-DF2's vibrations. The atoms condense by their elements' measured enthalpies of sublimation (CRC Handbook, 2000), and a compound forms from its elements in rev-vdW-DF2. It has no spin–orbit coupling, whose lowering of a heavy atom would put deposition further downhill. No rate or simulation uses it. Against the tabulated enthalpies of 12 reductions of gaseous halides and oxides by H₂, the mean absolute error was 0.46 eV (20% of the mean size) in ωB97M-V, 0.55 (23%) in ωB97M(2) and 0.35 (15%) in CCSD(T). So ωB97M-V missed our pass mark (0.5 eV and 15%). On the 26 reactions by which the slabs' methods were checked, the mean absolute error was 0.72 eV (21% of the mean size) in ωB97M-V, 0.85 (25%) in ωB97M(2) and 0.32 (9.4%) in CCSD(T). On the 3 that burn ligands, the mean absolute error was 1.68 eV (2.7% of the mean size) in ωB97M-V, 1.68 (2.7%) in ωB97M(2) and 0.32 (2.1%) in CCSD(T) (on the 1 that gave a value). No scored case had Rh or Ir.", "enthalpy_at_25_°C_eV": {"CCSD(T)": 0.65, "ωB97M-V": 0.49, "ωB97M(2)": 0.64}}}, "doses": [{"dose": "Ti(CH3)Cl3", "sum": "Ti(CH3)Cl3(g) → TiCl3* + 3/4 CH4(g) + 1/8 C2*", "steps": [{"step": "Ti(CH3)Cl3(g) → Ti(CH3)Cl3*", "rev-vdW-DF2": [-3.15, 0.0, 3.8, 3.8, 3.7], "r²SCAN+rVV10": [-3.23, 0.0, 3.8, 3.8, 3.7], "optB88-vdW": [-3.13, 0.0, 3.8, 3.8, 3.7], "RPBE": [-1.48, 0.0, 3.8, 3.8, 3.7]}, {"step": "Ti(CH3)Cl3* → TiCl3* + CH3*", "note": "Its lowest proposed path had no saddle. Any further barrier is the height of a pose on that path over the lowest one.", "rev-vdW-DF2": [-0.87, 0.0, 13.0, 13.1, 13.1], "r²SCAN+rVV10": [-1.03, 0.0, 13.0, 13.1, 13.1], "optB88-vdW": [-0.91, 0.0, 13.0, 13.1, 13.1], "RPBE": [-1.11, 0.0, 13.0, 13.1, 13.1], "log10_prefactor": 13.1}, {"step": "CH3* → CH2* + H*", "times": "1/4", "rev-vdW-DF2": [0.02, 0.8, 5.5, 6.7, 7.6], "r²SCAN+rVV10": [0.04, 0.84, 5.0, 6.3, 7.3], "optB88-vdW": [0.06, 0.83, 5.1, 6.4, 7.4], "RPBE": [0.19, 0.89, 4.5, 5.9, 6.9], "bonds_at_the_saddle": "C–H 1.67 Å", "log10_prefactor": 13.7}, {"step": "CH2* → CH* + H*", "times": "1/4", "rev-vdW-DF2": [0.16, 0.8, 5.6, 7.0, 7.9], "r²SCAN+rVV10": [0.13, 0.88, 4.8, 6.2, 7.3], "optB88-vdW": [0.1, 0.83, 5.3, 6.7, 7.6], "RPBE": [0.25, 0.82, 5.4, 6.7, 7.7], "bonds_at_the_saddle": "C–H 1.66 Å", "log10_prefactor": 13.9}, {"step": "CH* → C* + H*", "times": "1/4", "rev-vdW-DF2": [0.74, 1.53, -1.9, 0.7, 2.6], "r²SCAN+rVV10": [0.84, 1.72, -4.0, -1.0, 1.1], "optB88-vdW": [0.7, 1.61, -2.8, 0.0, 2.0], "RPBE": [0.85, 1.56, -2.3, 0.4, 2.3], "bonds_at_the_saddle": "C–H 1.71 Å", "log10_prefactor": 14.2}, {"step": "CH3* + H* → CH4*", "times": "3/4", "rev-vdW-DF2": [-0.33, 0.63, 7.4, 8.5, 9.3], "r²SCAN+rVV10": [-0.35, 0.66, 7.1, 8.3, 9.1], "optB88-vdW": [-0.35, 0.63, 7.4, 8.5, 9.4], "RPBE": [-0.51, 0.54, 8.4, 9.3, 10.0], "bonds_at_the_saddle": "C–H 1.75 Å", "log10_prefactor": 14.1}, {"step": "CH4* → CH4(g)", "times": "3/4", "rev-vdW-DF2": [0.44, 0.44, 9.9, 10.6, 11.0], "r²SCAN+rVV10": [0.51, 0.51, 9.2, 10.0, 10.5], "optB88-vdW": [0.46, 0.46, 9.8, 10.4, 10.9], "RPBE": [0.04, 0.04, 13.0, 13.1, 13.1], "log10_prefactor": 14.5}, {"step": "2 C* → C2*", "times": "1/8", "rev-vdW-DF2": [-0.7, 0.98, 2.5, 4.3, 5.5], "r²SCAN+rVV10": [-0.61, 1.2, 0.1, 2.3, 3.9], "optB88-vdW": [-0.44, 1.04, 1.8, 3.7, 5.0], "RPBE": [-0.84, 0.9, 3.3, 5.0, 6.1], "bonds_at_the_saddle": "C–C 2.20 Å", "log10_prefactor": 12.9}]}, {"dose": "SiH2I2", "sum": "TiCl3* + 4 SiH2I2(g) + 1/8 C2* → TiSi2(s) + 2 SiI4(g) + 1/8 C2H4(g) + 9/4 H2(g) + 3 HCl(g)", "steps": [{"step": "TiCl3* → TiCl2* + Cl*", "rev-vdW-DF2": [-0.17, 0.72, 4.7, 6.1, 7.0], "r²SCAN+rVV10": [-0.11, 0.82, 3.7, 5.2, 6.3], "optB88-vdW": [-0.17, 0.77, 4.2, 5.6, 6.6], "RPBE": [-0.16, 0.88, 3.0, 4.7, 5.8], "bonds_at_the_saddle": "Ti–Cl 3.29 Å", "log10_prefactor": 12.4}, {"step": "SiH2I2(g) → SiH2I2*", "times": "4", "rev-vdW-DF2": [-2.29, 0.0, 4.7, 4.6, 4.6], "r²SCAN+rVV10": [-2.24, 0.0, 4.7, 4.6, 4.6], "optB88-vdW": [-2.28, 0.0, 4.7, 4.6, 4.6], "RPBE": [-0.97, 0.0, 4.7, 4.6, 4.6]}, {"step": "TiCl2* → TiCl* + Cl*", "rev-vdW-DF2": [0.85, 1.15, 0.5, 2.7, 4.2], "r²SCAN+rVV10": [0.92, 1.27, -0.7, 1.6, 3.3], "optB88-vdW": [0.84, 1.16, 0.4, 2.6, 4.1], "RPBE": [0.79, 1.19, 0.1, 2.3, 3.9], "bonds_at_the_saddle": "Ti–Cl 3.40 Å", "log10_prefactor": 12.8}, {"step": "SiH2I2* → SiH2I* + I*, with no saddle by assumption", "times": "4", "note": "Many starts of SiH2I2* fell apart as they relaxed on the learned potential PET-MAD, so the simulation lets it split and rejoin with no saddle, beside any path that has one. DFT didn't test that.", "reaction_energy_eV": {"rev-vdW-DF2": -1.09, "r²SCAN+rVV10": -1.14, "optB88-vdW": -1.1, "RPBE": -1.15}}, {"step": "SiH2I* → SiHI* + H*", "times": "2", "rev-vdW-DF2": [-0.2, 0.56, 7.6, 8.5, 9.2], "r²SCAN+rVV10": [-0.37, 0.46, 8.6, 9.4, 9.9], "optB88-vdW": [-0.14, 0.6, 7.1, 8.1, 8.8], "RPBE": [-0.21, 0.51, 8.1, 8.9, 9.5], "bonds_at_the_saddle": "Si–H 2.05 Å", "log10_prefactor": 13.4}, {"step": "SiH2I* → SiH2* + I*", "times": "2", "note": "Its lowest proposed path had no saddle. Any further barrier is the height of a pose on that path over the lowest one.", "rev-vdW-DF2": [-0.71, 0.0, 13.0, 13.1, 13.1], "r²SCAN+rVV10": [-0.92, 0.0, 13.0, 13.1, 13.1], "optB88-vdW": [-0.72, 0.0, 13.0, 13.1, 13.1], "RPBE": [-0.81, 0.0, 13.0, 13.1, 13.1], "log10_prefactor": 13.1}, {"step": "SiHI* → SiI* + H*", "times": "2", "rev-vdW-DF2": [-0.04, 0.35, 9.8, 10.4, 10.8], "r²SCAN+rVV10": [0.06, 0.42, 9.1, 9.8, 10.3], "optB88-vdW": [-0.04, 0.39, 9.4, 10.1, 10.6], "RPBE": [-0.02, 0.36, 9.7, 10.4, 10.8], "bonds_at_the_saddle": "Si–H 2.06 Å", "log10_prefactor": 13.5}, {"step": "TiCl* → Ti* + Cl*", "rev-vdW-DF2": [0.63, 0.82, 3.6, 5.2, 6.2], "r²SCAN+rVV10": [0.68, 0.88, 3.0, 4.7, 5.8], "optB88-vdW": [0.6, 0.81, 3.7, 5.2, 6.3], "RPBE": [0.62, 0.87, 3.2, 4.8, 5.9], "bonds_at_the_saddle": "Ti–Cl 5.00 Å", "log10_prefactor": 12.4}, {"step": "SiI* + I* → SiI2*", "times": "2", "note": "In DFT further bonds parted beyond its top.", "rev-vdW-DF2": [1.29, 1.29, -0.7, 1.7, 3.5], "r²SCAN+rVV10": [1.4, 1.4, -1.9, 0.8, 2.7], "optB88-vdW": [1.26, 1.26, -0.4, 2.0, 3.8], "RPBE": [1.21, 1.21, 0.1, 2.4, 4.1], "bonds_at_the_saddle": "Si–I 2.84 Å", "log10_prefactor": 13.1}, {"step": "SiI2* + I* → SiI3*", "times": "2", "rev-vdW-DF2": [0.37, 0.4, 8.4, 9.1, 9.6], "r²SCAN+rVV10": [0.46, 0.51, 7.2, 8.2, 8.8], "optB88-vdW": [0.44, 0.46, 7.8, 8.6, 9.2], "RPBE": [0.53, 0.56, 6.6, 7.7, 8.4], "bonds_at_the_saddle": "I–Si 3.16 Å", "log10_prefactor": 12.6}, {"step": "SiI3* + I* → SiI4(g)", "times": "2", "note": "No minimum was found for SiI4*, whose pieces stand for it.", "rev-vdW-DF2": [4.29, 4.29, -28.5, -20.7, -15.3], "r²SCAN+rVV10": [4.25, 4.25, -28.1, -20.4, -15.0], "optB88-vdW": [4.36, 4.36, -29.1, -21.2, -15.7], "RPBE": [2.66, 2.66, -11.1, -6.3, -3.0], "log10_prefactor": 17.1}, {"step": "SiH2* → SiH* + H*", "times": "2", "rev-vdW-DF2": [0.02, 0.31, 10.5, 11.0, 11.4], "r²SCAN+rVV10": [0.13, 0.35, 10.1, 10.7, 11.1], "optB88-vdW": [0.03, 0.34, 10.2, 10.7, 11.2], "RPBE": [0.09, 0.32, 10.4, 10.9, 11.3], "bonds_at_the_saddle": "Si–H 2.15 Å", "log10_prefactor": 13.7}, {"step": "SiH* → Si* + H*", "times": "2", "rev-vdW-DF2": [-0.06, 0.19, 11.5, 11.9, 12.1], "r²SCAN+rVV10": [-0.04, 0.22, 11.2, 11.6, 11.8], "optB88-vdW": [-0.04, 0.22, 11.2, 11.6, 11.8], "RPBE": [-0.04, 0.19, 11.6, 11.9, 12.1], "bonds_at_the_saddle": "Si–H 1.98 Å", "log10_prefactor": 13.5}, {"step": "C2* + H* → CHC*", "times": "1/8", "rev-vdW-DF2": [-0.15, 0.78, 5.1, 6.6, 7.6], "r²SCAN+rVV10": [-0.16, 0.83, 4.6, 6.1, 7.2], "optB88-vdW": [-0.17, 0.81, 4.7, 6.2, 7.3], "RPBE": [-0.21, 0.79, 5.0, 6.5, 7.5], "bonds_at_the_saddle": "C–H 1.62 Å", "log10_prefactor": 13.4}, {"step": "CHC* + H* → CH2C*", "times": "1/8", "rev-vdW-DF2": [-0.49, 0.59, 6.8, 7.9, 8.7], "r²SCAN+rVV10": [-0.53, 0.59, 6.7, 7.9, 8.7], "optB88-vdW": [-0.55, 0.59, 6.8, 7.9, 8.7], "RPBE": [-0.68, 0.53, 7.4, 8.5, 9.2], "bonds_at_the_saddle": "C–H 1.72 Å", "log10_prefactor": 13.1}, {"step": "CH2C* + H* → CH2CH*", "times": "1/8", "rev-vdW-DF2": [-0.22, 0.53, 8.0, 8.9, 9.6], "r²SCAN+rVV10": [-0.28, 0.55, 7.8, 8.8, 9.5], "optB88-vdW": [-0.22, 0.58, 7.5, 8.5, 9.3], "RPBE": [-0.25, 0.54, 7.9, 8.9, 9.5], "bonds_at_the_saddle": "C–H 1.68 Å", "log10_prefactor": 13.6}, {"step": "CH2CH* + H* → C2H4*", "times": "1/8", "rev-vdW-DF2": [0.0, 0.85, 3.7, 5.3, 6.5], "r²SCAN+rVV10": [-0.04, 0.91, 3.1, 4.8, 6.1], "optB88-vdW": [-0.01, 0.86, 3.6, 5.3, 6.4], "RPBE": [-0.16, 0.77, 4.5, 6.0, 7.0], "bonds_at_the_saddle": "C–H 1.52 Å", "log10_prefactor": 12.8}, {"step": "C2H4* → C2H4(g)", "times": "1/8", "rev-vdW-DF2": [1.35, 1.35, 3.5, 5.9, 7.6], "r²SCAN+rVV10": [1.51, 1.51, 1.8, 4.5, 6.4], "optB88-vdW": [1.31, 1.31, 4.0, 6.3, 7.9], "RPBE": [0.65, 0.65, 11.0, 12.1, 12.8], "log10_prefactor": 17.8}, {"step": "Cl* + H* → HCl(g)", "times": "3", "note": "No minimum was found for HCl*, whose pieces stand for it.", "rev-vdW-DF2": [2.25, 2.25, -8.7, -4.5, -1.7], "r²SCAN+rVV10": [2.33, 2.33, -9.5, -5.2, -2.3], "optB88-vdW": [2.33, 2.33, -9.5, -5.2, -2.2], "RPBE": [1.76, 1.76, -3.4, -0.2, 2.0], "log10_prefactor": 15.3}, {"step": "2 H* → H2*", "times": "9/4", "rev-vdW-DF2": [0.09, 0.53, 7.7, 8.7, 9.4], "r²SCAN+rVV10": [0.08, 0.51, 8.0, 8.9, 9.5], "optB88-vdW": [0.07, 0.58, 7.2, 8.2, 9.0], "RPBE": [0.02, 0.5, 8.0, 8.9, 9.6], "bonds_at_the_saddle": "H–H 1.12 Å", "log10_prefactor": 13.3}, {"step": "H2* → H2(g)", "times": "9/4", "rev-vdW-DF2": [0.39, 0.39, 10.4, 10.9, 11.3], "r²SCAN+rVV10": [0.43, 0.43, 9.9, 10.5, 11.0], "optB88-vdW": [0.38, 0.38, 10.4, 11.0, 11.3], "RPBE": [0.17, 0.17, 12.7, 12.8, 12.9], "log10_prefactor": 14.3}, {"step": "Ti* → Ti(s)", "reaction_energy_eV": {"rev-vdW-DF2": -0.28, "r²SCAN+rVV10": -0.21, "optB88-vdW": -0.27, "RPBE": -0.27}}, {"step": "1/2 Ti(s) + Si* → 1/2 TiSi2(s)", "times": "2", "reaction_energy_eV": {"rev-vdW-DF2": -0.21, "r²SCAN+rVV10": -0.22, "optB88-vdW": -0.13, "RPBE": -0.18}}]}]}, "competing_reactions": {"fastest_steps_of_each_reactant_and_ligand": {"Ti(CH3)Cl3*": [{"step": "Ti(CH3)Cl3* → TiCl3* + CH3*", "values": "as above"}, {"step": "Ti(CH3)Cl3* → Ti(CH3)Cl2* + Cl*, with no saddle by assumption", "note": "Many starts of Ti(CH3)Cl3* fell apart as they relaxed on the learned potential PET-MAD, so the simulation lets it split and rejoin with no saddle, beside any path that has one. DFT didn't test that.", "reaction_energy_eV": {"rev-vdW-DF2": -0.88, "r²SCAN+rVV10": -1.0, "optB88-vdW": -0.95, "RPBE": -1.19}}, {"step": "Ti(CH3)Cl3* → Ti(CH3)Cl2* + Cl*", "rev-vdW-DF2": [-0.88, 0.18, 11.1, 11.4, 11.6], "r²SCAN+rVV10": [-1.0, 0.13, 11.6, 11.8, 12.0], "optB88-vdW": [-0.95, 0.17, 11.1, 11.4, 11.6], "RPBE": [-1.19, 0.13, 11.6, 11.8, 11.9], "bonds_at_the_saddle": "Ti–Cl 3.69 Å", "log10_prefactor": 12.9}, {"step": "Ti(CH3)Cl3* → Ti(CH3)Cl3(g)", "rev-vdW-DF2": [3.15, 3.15, -14.0, -8.4, -4.4], "r²SCAN+rVV10": [3.23, 3.23, -15.0, -9.1, -5.1], "optB88-vdW": [3.13, 3.13, -13.9, -8.3, -4.3], "RPBE": [1.48, 1.48, 3.7, 6.2, 8.0], "log10_prefactor": 19.3}], "SiH2I2*": [{"step": "SiH2I2* → SiH2I* + I*", "rev-vdW-DF2": [-1.09, 0.08, 11.6, 11.7, 11.8], "r²SCAN+rVV10": [-1.14, 0.04, 12.1, 12.1, 12.2], "optB88-vdW": [-1.1, 0.1, 11.4, 11.6, 11.7], "RPBE": [-1.15, 0.07, 11.8, 11.9, 12.0], "bonds_at_the_saddle": "I–Si 3.33 Å", "log10_prefactor": 12.5}, {"step": "SiH2I2* → SiHI2* + H*", "rev-vdW-DF2": [-0.53, 0.33, 10.3, 10.9, 11.2], "r²SCAN+rVV10": [-0.53, 0.36, 10.1, 10.6, 11.1], "optB88-vdW": [-0.48, 0.4, 9.6, 10.3, 10.7], "RPBE": [-0.51, 0.37, 10.0, 10.6, 11.0], "bonds_at_the_saddle": "Si–H 2.12 Å", "log10_prefactor": 13.8}, {"step": "SiH2I2* → SiH2I2(g)", "rev-vdW-DF2": [2.29, 2.29, -6.8, -2.7, 0.1], "r²SCAN+rVV10": [2.24, 2.24, -6.3, -2.3, 0.5], "optB88-vdW": [2.28, 2.28, -6.8, -2.7, 0.2], "RPBE": [0.97, 0.97, 7.2, 8.8, 10.0], "log10_prefactor": 17.4}], "CH3*": [{"step": "CH3* → CH2* + H*", "values": "as above"}, {"step": "CH3* → CH3(g)", "rev-vdW-DF2": [2.33, 2.33, -7.0, -2.9, -0.1], "r²SCAN+rVV10": [2.25, 2.25, -6.2, -2.2, 0.5], "optB88-vdW": [2.3, 2.3, -6.7, -2.7, 0.2], "RPBE": [1.8, 1.8, -1.4, 1.7, 3.9], "log10_prefactor": 17.5}]}, "the_precursor_alone": {"about": "One dose and purge of the precursor on the clean face at 400 °C, in rev-vdW-DF2's simulation.", "gases_given_off_less_taken_up_per_nm2": {"Ti(CH3)Cl3(g)": -110, "H2(g)": 89, "TiCl3(g)": 73, "C2H2(g)": 33, "TiCl4(g)": 27, "CH3(g)": 22, "CH4(g)": 3.4}, "left_on_each_nm2": {"C2*": 8.1, "Si*": 0.14}, "doubt": "For its gases to leave at 400 °C, the model's crowding has to weaken their binding: TiCl3's by at least 1.8 eV. On a real face they may stay, or react in another way.", "one_of_its_routes": "Ti(CH3)Cl3(g) → TiCl3(g) + CH3(g)", "steps": [{"step": "Ti(CH3)Cl3(g) → Ti(CH3)Cl3*", "values": "as above"}, {"step": "Ti(CH3)Cl3* → TiCl3* + CH3*", "values": "as above"}, {"step": "TiCl3* → TiCl3(g)", "rev-vdW-DF2": [4.41, 4.41, -28.2, -20.2, -14.6], "r²SCAN+rVV10": [4.48, 4.48, -29.0, -20.9, -15.2], "optB88-vdW": [4.41, 4.41, -28.2, -20.2, -14.7], "RPBE": [3.15, 3.15, -14.9, -9.2, -5.3], "log10_prefactor": 18.5}, {"step": "CH3* → CH3(g)", "values": "as above"}]}, "by_thermodynamics": {"about": "Each reactant's most favourable overall reaction by itself or with the film, whatever its rate, among the calculated solids and this network's gases, by rev-vdW-DF2's free energy at 300 °C.", "Ti(CH3)Cl3": {"reaction": "1/4 TiSi2(s) + Ti(CH3)Cl3(g) → 1/2 SiC(s) + 1/2 TiC(s) + 3/4 TiCl4(g) + 3/2 H2(g)", "electronic energy, and free energy at 200, 300 and 400 °C with each gas at 1 bar, in eV": {"rev-vdW-DF2": [-0.47, -1.2, -1.3, -1.4], "r²SCAN+rVV10": [-0.39, -1.12, -1.22, -1.32], "optB88-vdW": [-0.52, -1.25, -1.35, -1.45], "RPBE": [0.02, -0.71, -0.81, -0.91]}, "agreement": "The functionals agree on the sign at 300 °C, where they differ by up to 0.54 eV, or 46% of its mean size."}, "SiH2I2": {"reaction": "1/2 TiSi2(s) + SiH2I2(g) → 2 Si(s) + 1/2 TiI4(g) + H2(g)", "electronic energy, and free energy at 200, 300 and 400 °C with each gas at 1 bar, in eV": {"rev-vdW-DF2": [-0.34, -0.53, -0.57, -0.6], "r²SCAN+rVV10": [-0.32, -0.51, -0.55, -0.59], "optB88-vdW": [-0.55, -0.74, -0.78, -0.82], "RPBE": [-0.18, -0.37, -0.41, -0.44]}, "agreement": "The functionals agree on the sign at 300 °C, where they differ by up to 0.37 eV, or 64% of its mean size."}}, "decomposition_in_the_gas": {"method": "Single points in Gaussian bases in our DFT code, on PBE0-D3(BJ) structures, for the single steps that a search with the learned potential OrbMol-v2 found likeliest. Saddles have transition-state theory's rates, and bonds that break without one a ceiling, from rejoining at every collision. The rates are for 10 Pa of the vapour in 100 Pa of N2, and are forward ones alone, so less is lost where the products rejoin. Surfaces, chains and routes of several steps aren't counted, and can be far faster. Against 5 measured rates of silanes' and aluminium alkyls' eliminations at high pressure, the rates were off by a mean factor of 18.1 in ωB97M-V, 19.8 in PBE0-D3(BJ) and 86.0 in r²SCAN-D4. As free-energy barriers, in ωB97M-V, 8 differences between them of over 0.2 eV (0.68 on average) were 29% off, and 100% had the right sign. So ωB97M-V missed our pass mark (tenfold, with differences under 50% off and 85% right in sign). No transition metal's rate was checked, nor the slowing at low pressure. These rates aren't in the simulation.", "Ti(CH3)Cl3": {"fastest_at_400_°C": "Ti(CH3)Cl3 → TiCl3 + CH3", "log10 of a ceiling on the calculated channels' forward rate per second at 200, 300 and 400 °C": {"ωB97M-V": [-5.4, -1.9, 0.3], "PBE0-D3(BJ)": [-5.9, -2.3, 0.0], "r²SCAN-D4": [-7.2, -3.2, -0.7], "ωB97M(2)": [-7.0, -3.1, -0.6], "CCSD(T)": [-7.2, -3.2, -0.7]}}, "SiH2I2": {"fastest_at_400_°C": "SiH2I2 → SiHI + HI", "log10 of the calculated channels' forward rate per second at 200, 300 and 400 °C": {"ωB97M-V": [-13.2, -8.7, -5.7], "PBE0-D3(BJ)": [-14.2, -9.5, -6.2], "r²SCAN-D4": [-14.1, -9.3, -6.1], "ωB97M(2)": [-13.8, -9.3, -6.1], "CCSD(T)": [-13.5, -9.0, -5.8]}}}}, "simulated_growth": {"about": "Simulated every 25 °C. Growth is the metal's atoms a nm² in the last cycle, and counts from 0.15. It's unlimited, as in chemical vapour deposition, if it's over 30 or if a dose of the precursor by itself still deposits over a quarter as much after 200 to 1,900 s of it, on the shared steps, which lack any traps or routes that this cycle's add. That deposit may then still be changing, by tenfold or more. What one reactant deposits otherwise is named at about that share, and etching is a net loss of the metal. Such rates assume an endless supply of gas. Self-limited growth needn't be saturated, since the cycle may clear the residues that stop a reactant by itself. A window is where growth is self-limited, the metal's share of the deposit is within 9 at.% of the film's, the precursor doesn't go on depositing with its residues, and no foreign solid is named. One is named only if it's favoured at the end of every dose (in unlimited growth, of the precursor's), among the elements and the incomplete set of compounds, nearly all binary, that were calculated. The face also has to hold over one atom a nm² of each of its foreign elements, even if only in whole ligands, so a solid may be favoured within a window too. Of several, the one that gains most for each of its atoms is named, though another may be more stable. Where the cycles swing, and no solid passes that test in all of them, one that passes it in over half of them is named. All four functionals put every checked deposition from a halide, a carbonyl or RuO4 too far uphill, by about half of its enthalpy's mean size, so a lack of growth, or etching, may be false even where they agree.", "doubt": "Any metal from the precursor by itself grows at this compound face's rates, though it would soon cover the face, so such growth may be false. The precursor's carbon has no sink in the model's main runs, so any that stays shuts the face, and limits the growth by assumption. A lack of deposition by the precursor alone, or a window's upper end, is therefore no sign that it's stable. In the other limit, if its carbon can also become graphite with no barrier, which may be too easy, the precursor alone first goes on depositing at 275 °C in rev-vdW-DF2. Only bare C atoms and chains become graphite, so any other fragments can jam the face, and delay that by over 100 K. TiCl3 leaves as fast as its vapour pressure in the model allows at 175 °C in rev-vdW-DF2; 200 to 225 °C in r²SCAN+rVV10; 225 to 250 °C in optB88-vdW. That rate is an upper bound, and the pressure can be several powers of ten off, so any etching, onset or end of growth there is unsure. Growth counts as self-limited at 375 to 650 °C in optB88-vdW, though it's unlimited at a lower temperature. Only thresholds tell the two apart, so it may still rise in step with the dose.", "rev-vdW-DF2": {"outcomes": {"50 °C": "no growth of TiSi2, with solid C favoured", "75 to 125 °C": "no growth of TiSi2, with solid SiC favoured", "150 to 325 °C": "no growth of TiSi2, with solid C favoured", "350 to 400 °C": "no growth of TiSi2, with solid SiC favoured", "425 to 625 °C": "no growth of TiSi2, with solid C favoured", "650 °C": "no growth of TiSi2, with solid SiC favoured"}, "°C": [100, 150, 200, 250, 300, 350, 400], "Ti in a cycle": [0, 0, 0, 0, 0, 0.0075, 0.033], "Si in a cycle": [0, 0, 0.0087, 0, 0, 0.015, 0.066], "Ti from the precursor alone, with no sink for its carbon": [0, 0, 0, 0.0094, 0, 0, 0], "Ti from the precursor alone, if its residues can form solids, and its carbon graphite, with no barrier": [0, 0, 0, 0.14, 0.65, 4.5, 32], "still_changing_in_the_last_cycle": "200 °C", "where_the_layer_swings_from_cycle_to_cycle_so_that_the_last_ones'_mean_is_given": "325 and 375 °C", "C left in broken ligands by its first dose": [3.0, 3.4, 6.6, 6.9, 7.1, 8.1, 16], "at_400_°C_where_the_cycles_give_no_growth": {"left_on_each_nm2": {"Si*": 14, "C2*": 8.0}, "most_limiting_step": "C2H2* → C2H2(g), in the dose and purge of Ti(CH3)Cl3. Its barrier on the bare face is 2.89 eV. Made ten times faster both ways, it raises the growth a few cycles later from 0.033 to 0.35, the most of 28 tried that pile up no residue. Over the last 20 of 200 more cycles the mean growth is 0.35 with that haste, and 0.033 without."}}, "r²SCAN+rVV10": {"outcomes": {"50 to 200 °C": "no growth of TiSi2, with solid SiC favoured", "225 to 300 °C": "no growth of TiSi2, with solid C favoured", "325 to 650 °C": "no growth of TiSi2, with solid SiC favoured"}, "°C": [100, 150, 200, 250, 300, 350, 400], "Ti in a cycle": [0, 0, 0, 0, 0, 0, 0], "Si in a cycle": [0, 0, 0, 0, 0, 0, 0], "Ti from the precursor alone, with no sink for its carbon": [0, 0, 0, 0.023, 0, 0, 0], "Ti from the precursor alone, if its residues can form solids, and its carbon graphite, with no barrier": [0, 0, 0, 0.007, 0.57, 1.9, 11], "C left in broken ligands by its first dose": [3.0, 3.0, 3.8, 7.5, 9.2, 12, 16], "at_400_°C_where_the_cycles_give_no_growth": {"left_on_each_nm2": {"Si*": 14, "C2*": 8.2}, "most_limiting_step": "The face is still slowly filling with C, of which the doses remove less than they bring."}}, "optB88-vdW": {"outcomes": {"50 to 250 °C": "no growth of TiSi2, with solid SiC favoured", "275 °C": "no growth of TiSi2, with solid C favoured", "300 °C": "no growth of TiSi2, with solid C favoured; the precursor by itself deposits more if its residues can form TiC", "325 °C": "no growth of TiSi2, with solid SiC favoured; the precursor by itself deposits more if its residues can form TiC", "350 °C": "unlimited growth, with solid SiC favoured; the precursor by itself deposits more if its residues can form TiC", "375 to 550 °C": "self-limited growth, with solid SiC favoured; the precursor by itself deposits more if its residues can form TiC", "575 to 650 °C": "self-limited growth, with solid SiC favoured"}, "°C": [100, 150, 200, 250, 300, 350, 400], "Ti in a cycle": [0, 0, 0, 0, 0], "Si in a cycle": [0, 0, 0, 0, 0], "Ti from the precursor alone, with no sink for its carbon": [0, 0, 0, 0.016, 0.027, 0.35, 0], "the same if its residues can form solids": [0, 0, 0, 0.026, 0.53, 4.7, 31], "Ti from the precursor alone, if its residues can form solids, and its carbon graphite, with no barrier": [0, 0, 0, 0.027, 0.92, 5.0, 35], "earlier_cycles_that_did_grow_where_the_last_doesn't,_if_ten_or_more": {"300 °C": 11, "325 °C": 17}, "C left in broken ligands by its first dose": [3.0, 3.1, 5.8, 6.5, 6.5, 4.0, 8.1], "at_325_°C_where_the_cycles_give_no_growth": {"left_on_each_nm2": {"Si*": 14, "C2*": 7.9}, "most_limiting_step": "C2H2* → C2H2(g), in the dose and purge of Ti(CH3)Cl3. Its barrier on the bare face is 2.84 eV. Made ten times faster both ways, it raises the growth a few cycles later from 0.062 to 0.51, the most of 31 tried that pile up no residue. Over the last 20 of 200 more cycles the mean growth is 0.61 with that haste, and 0.062 without."}}, "RPBE": {"outcomes": {"50 to 275 °C": "no growth of TiSi2, with solid C favoured", "300 °C": "self-limited growth, with solid SiC favoured", "325 to 650 °C": "self-limited growth, with solid SiC favoured; the precursor by itself deposits more if its residues can form TiC"}, "°C": [100, 150, 200, 250, 300, 350, 400], "Ti in a cycle": [0, 0, 0, 0.051, 2.0, 3.9], "Si in a cycle": [0, 0, 0.0073, 0.1, 4.0, 7.7], "Ti from the precursor alone, with no sink for its carbon": [0, 0, 0.0055, 0, 0, 0, 0], "the same if its residues can form solids": [0, 0, 0.0055, 0.029, 0.1, 1.1, 8.7], "Ti from the precursor alone, if its residues can form solids, and its carbon graphite, with no barrier": [0, 0, 0.0051, 0.023, 0.11, 1.1, 7.7], "still_changing_in_the_last_cycle": "75 °C", "C left in broken ligands by its first dose": [3.7, 4.4, 5.8, 5.1, 3.7, 2.2, 5.4], "at_275_°C_where_the_cycles_give_no_growth": {"left_on_each_nm2": {"Si*": 8.3, "TiCl2*": 2.5, "SiI*": 1.1, "SiCH3*": 0.8}, "most_limiting_step": "TiCl* → Ti* + Cl*, in the dose and purge of SiH2I2. Its barrier on the bare face is 0.87 eV. Made ten times faster both ways, it raises the growth a few cycles later from 0.15 to 0.38, the most of 36 tried that pile up no residue. Over the last 20 of 200 more cycles the mean growth is 0.37 with that haste, and 0.15 without. It makes a bare adatom, which real growth may not need."}}, "rev-vdW-DF2, if every adsorbate crowds every other": {"50 to 75 °C": "no growth of TiSi2", "100 °C": "no growth of TiSi2, with solid SiC favoured", "125 to 150 °C": "no growth of TiSi2", "175 °C": "no growth of TiSi2, with solid SiC favoured", "200 °C": "no growth of TiSi2, with solid C favoured", "225 to 275 °C": "no growth of TiSi2, with solid SiC favoured", "300 °C": "no growth of TiSi2, with solid SiC favoured; the precursor by itself deposits more if its residues can form TiC", "325 to 350 °C": "no growth of TiSi2", "375 to 400 °C": "unlimited growth, with solid TiH2 favoured", "425 to 650 °C": "no growth of TiSi2"}, "rev-vdW-DF2, if a metal atom can join or leave the film with one halogen, as at a kink": {"50 °C": "no growth of TiSi2, with solid C favoured", "75 to 125 °C": "no growth of TiSi2, with solid SiC favoured", "150 to 325 °C": "no growth of TiSi2, with solid C favoured", "350 to 400 °C": "no growth of TiSi2, with solid SiC favoured", "425 to 625 °C": "no growth of TiSi2, with solid C favoured", "650 °C": "no growth of TiSi2, with solid SiC favoured"}}, "one_simulated_cycle": {"about": "Cycle 41 of rev-vdW-DF2's simulation at 400 °C, on each nm². Only the largest amounts are given.", "doses": [{"dose": "Ti(CH3)Cl3", "gases_given_off_less_taken_up": {"Ti(CH3)Cl3(g)": -1.2, "TiCl3(g)": 1.1, "CH3(g)": 0.79, "H2(g)": 0.5, "C2H2(g)": 0.13, "TiCl4(g)": 0.064, "CH4(g)": 0.0077}, "left_after_its_purge": {"Si*": 14, "C2*": 8.1}, "change_in_solids": {}}, {"dose": "SiH2I2", "gases_given_off_less_taken_up": {"SiH2I2(g)": -180, "SiI2(g)": 180, "H2(g)": 180, "C2H2(g)": 0.086, "I2(g)": 0.049, "HCl(g)": 0.023, "I(g)": 0.022}, "left_after_its_purge": {"Si*": 14, "C2*": 8.0}, "change_in_solids": {"TiSi2(s)": 0.022}}]}, "simulated_window_up_to_400_°C": {"rev-vdW-DF2": "none", "r²SCAN+rVV10": "none", "optB88-vdW": "none", "RPBE": "none", "agreement": "No functional has one.", "rev-vdW-DF2, if every adsorbate crowds every other": "none", "rev-vdW-DF2, if the steps whose tops weren't found have no barrier": "none", "rev-vdW-DF2, if a metal atom can join or leave the film with one halogen, as at a kink": "none", "self-limited growth, without the window's other conditions": {"rev-vdW-DF2": "none", "r²SCAN+rVV10": "none", "optB88-vdW": "375 to 400 °C", "RPBE": "300 to 400 °C"}}}